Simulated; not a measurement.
{"formula": "ScAuZn", "space_group": "P-62m", "property": "relaxed structure and formation energy", "method": {"name": "r²SCAN", "program": "our DFT code", "known_error": "On alloys and other crystals with few anions or none in our tests, it missed measured formation enthalpies by 0.05 eV per atom and volumes by 1.5% on average. Its competing phases and elements may have used any of our builds. Put on one zero, their energies agreed within 0.13 meV per atom in nine of ten, but about one magnetic run in fifty ended in another state."}, "notes": ["A learned potential took the relaxation's first steps, and DFT finished it. No distortion of lower symmetry was looked for, except any that an order of spins or orbitals brings, so the crystal may be unstable against one.", "The values with spin–orbit coupling rest on a further run, with no atom moved. All the others leave it out. In our tests on six compounds, our DFT code and VASP differed by 0.01 eV per atom on average in the coupling's effect on the formation energy.", "The hull is built from a list of measured and predicted phases of these elements, in the same method. Most of those were relaxed by a learned potential and then loosely by DFT, which in a few left the potential's cell as it was.", "In our tests the cohesive energies of 22 transition metals missed by 0.4 eV per atom on average, and a compound carries its elements' errors in proportion.", "The states at the Fermi level are averaged over about 0.1 eV.", "A label such as Au1 counts that element's sites, in the structure's order.", "The formation energy is relative to hcp Sc (ferromagnetic in r²SCAN, unlike the real metal; the moments lower that metal by about 40 meV per Sc atom), fcc Au and hcp Zn.", "Our list of phases has no other structure of this formula, so none was compared."], "caution": "Some of these results are doubtful; see the notes after them.", "structure": {"cell": {"a": 7.301, "c": 3.519}, "sites": [["Sc", "3f", 0.3987, 0, 0], ["Au", "1a", 0, 0, 0], ["Au", "2d", "1/3", "2/3", 0.5], ["Zn", "3g", 0.7294, 0, 0.5]], "relaxed_in": "r²SCAN", "before_relaxation": {"source": "a calculated one from the Open Quantum Materials Database", "space_group": "P-62m", "cell": {"a": 7.324, "c": 3.563}, "sites": [["Sc", "3f", 0.3981, 0, 0], ["Au", "1a", 0, 0, 0], ["Au", "2d", "1/3", "2/3", 0.5], ["Zn", "3g", 0.73, 0, 0.5]]}}, "values": {"formation_energy_eV_per_atom": -0.675, "energy_above_hull_meV_per_atom": 0, "cohesive_energy_eV_per_atom": 3.65, "band_gap_eV": 0.0, "states_at_fermi_level_per_eV_per_atom": 0.78, "unenhanced_sommerfeld_coefficient_mJ_per_K2_per_mol_of_atoms": 1.85, "density_g_per_cm3": 9.42, "volume_Å3_per_atom": 18.05, "magnetic_order": "none", "formation_energy_with_spin_orbit_eV_per_atom": -0.712, "band_gap_with_spin_orbit_eV": 0.0, "states_at_fermi_level_with_spin_orbit_per_eV_per_atom": 0.62, "dimensions_of_bonding": 3, "is_polar": false, "nearest_neighbours_Å": {"Au–Zn": 2.65, "Sc–Au": 2.84}, "neighbours": {"Sc": "5 Au (4 at 2.84 and 1 at 2.91 Å), 6 Zn (2 at 2.99 and 4 at 3.12 Å) and 2 Sc at 3.52 Å", "Au1": "6 Zn at 2.65 Å and 3 Sc at 2.91 Å", "Au2": "3 Zn at 2.69 Å and 6 Sc at 2.84 Å", "Zn": "4 Au (2 at 2.65 and 2 at 2.69 Å) and 6 Sc (2 at 2.99 and 4 at 3.12 Å)"}, "shortest_distances_of_other_pairs_Å": {"Zn–Zn": 3.42, "Au–Au": 3.52}, "lowest_mixture_of_other_formulas": [{"formula": "ScZn3", "space_group": "Pnma", "share_of_atoms": 0.444, "formation_energy_eV_per_atom": -0.359, "structure_is_by_analogy": true}, {"formula": "ScAu2", "space_group": "I4/mmm", "share_of_atoms": 0.333, "formation_energy_eV_per_atom": -0.874, "structure_is_from": "the Materials Project"}, {"formula": "ScAu", "space_group": "Cmcm", "share_of_atoms": 0.222, "formation_energy_eV_per_atom": -0.86, "structure_is_by_analogy": true}], "energy_above_that_mixture_meV_per_atom": -33}, "notes_on_the_results": {"notes": ["The ScAu in the mixture lies 5 meV per atom below a measured form, which is in space group Pm-3m (COD 1510291).", "The relaxed crystal is itself among the listed phases, one from OQMD.", "No lower state came from starting with parallel or opposed spins.", "Spin–orbit coupling's change in the states at the Fermi level is so large that it may come from a sharp peak in the density of states, and is then unreliable."]}, "run_times": {"relaxation_and_ground_state": ["Our DFT code, r²SCAN single point, 11 runs: from 13 s (9 atoms, 250 k-points, light settings) to 47 s (9 atoms, 250 k-points, spin-polarised, light settings) on 4 vCPUs, summing to 4.8 min.", "Our DFT code, r²SCAN single point, 6 runs (18 atoms, 180 k-points, spin-polarised, light settings): 25 to 34 s each on 16 vCPUs (AMD EPYC), summing to 2.7 min.", "Our DFT code, r²SCAN relaxation (9 atoms, 275 k-points, 6 steps): 38 s on 4 vCPUs (AMD EPYC).", "Our DFT code, r²SCAN relaxation (9 atoms, 686 k-points, 5 steps): 14 s on 16 vCPUs (AMD EPYC).", "Our DFT code, r²SCAN single point with band energies (9 atoms, 396 k-points, bands at 140 k-points): 15 s on 16 vCPUs (AMD EPYC).", "Our DFT code, r²SCAN single point with density of states (9 atoms, 128 k-points, 1,024-point k-mesh for the density of states): 19 s on 4 vCPUs (AMD EPYC).", "Our DFT code, r²SCAN+SOC single point with density of states (9 atoms, 128 k-points, 1,024-point k-mesh for the density of states): 22 s on 16 vCPUs (AMD EPYC).", "Together these used 81 vCPU-minutes."]}}